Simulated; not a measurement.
{"molecule": "Ru(PhEt)(chd)", "what": "How (1,3-cyclohexadiene)(ethylbenzene)ruthenium ionises, takes up an electron and breaks into ions, in the gas", "formula": "C14H18Ru", "ligands": {"PhEt": "ethylbenzene", "chd": "1,3-cyclohexadiene"}, "about": "Each species is calculated as one molecule in vacuum, in its lowest form found. Molecules are chosen to fill series, and some have never been made.", "series": ["The ions of Ru(chd)L (L neutral), in the gas", "The ions of Ru(PhEt)L (L neutral), in the gas", "Ions by the loss of L from Ru(chd)L (L neutral), in the gas", "Ions by the loss of PhEt from Ru(PhEt)L (L neutral), in the gas", "Ions by the loss of chd from Ru(chd)L (L neutral), in the gas", "Ions by the loss of L from Ru(PhEt)L (L neutral), in the gas"], "method": {"program": "PySCF 2.15.1, with density fitting. Our own code converges most of its orbitals, by direct minimisation, moves the atoms, and does some of its sums in a faster order.", "structures": "Relaxed in ωB97X-D3(BJ) and def2-TZVP (def2-SVP on C and H past 12 atoms), with core potentials beyond Kr, and with diffuse s and p functions for an anion. Differences of its forces gave the harmonic vibrations. Hirshfeld's charges and spins rest on spherical, spin-restricted Hartree–Fock atoms in their ground configurations, with fractional fillings.", "search": "A neutral's shapes, conformers and spins were searched with the learned potential OrbMol-v2, and then with DFT. Each ion was relaxed in its likely spins, first in def2-SVP, from the neutral's structure, from forms that the potential proposed and, with up to 8 atoms, from stretched and bent ones. It's the lowest form that any start reached, even if its bonds changed. Other isomers weren't searched for, and may lie lower.", "energies": "Differences of single points on those structures, with all electrons and scalar relativity (X2C), in x2c-TZVPPall with diffuse s, p and d functions (on H, x2c-TZVPall with a diffuse s). Each electronic state is the lowest found in ωB97X-D3(BJ), and the other methods start from it. Open shells are unrestricted, and so is a singlet where that was found to lower it. The main method is ωB97M-V, whose VV10 term is added after convergence, and B2GP-PLYP is a double hybrid. Each species has the spin that is lowest in ωB97M-V, unless all three other functionals put another lower. PBE0, and r²SCAN more so, tend to spread a hole or an extra electron too widely, which makes such ions too stable. An anion counts only if it holds its electron, in ωB97M-V and at its own structure, since the energy of one that doesn't depends on the basis.", "shared_terms": "Every method's value includes the same spin–orbit shift, from two-component X2C with Boettger's screening, in a split-valence basis, with 30% exact and 70% non-collinear Slater exchange, whose spin part is scaled where a transition metal's spin would otherwise change. In tests that scaling itself lowered a state by up to 0.14 eV (2% of an ionisation energy), and which states had it isn't recorded. The shift can also miss much of a degenerate level's lowering, which matters most in small radicals of heavy metals. Adiabatic values and thresholds are for 0 K, with the same unscaled zero-point energies. Vertical ones have none. An affinity is positive where the anion lies below the neutral.", "neutrals_whose_search_was_refined_in_PBE0-D3(BJ)_in_dft": ["Ru(PhEt)(chd)", "Ru(chd)", "PhEt", "Ru(PhEt)", "chd"]}, "checks_against_measurements": ["On 24 measured vertical ionisation energies of transition metals' compounds (d⁰ and d¹⁰ halides and oxides, metallocenes and two carbonyls), ωB97M-V is off by a mean of 0.22 eV (2.3%), which passes the limit of 5% that was set beforehand, as do its trends. It had no case like this one, so this counts as unchecked.", "On 23 measured adiabatic ionisation energies of transition metals' compounds (small oxides, carbonyls, Cp compounds and three monofluorides), ωB97M-V is off by a mean of 0.22 eV (2.9%), which passes the limit of 5% that was set beforehand, as do its trends. It had no case like this one, so this counts as unchecked.", "On 36 measured adiabatic electron affinities of transition metals' compounds (mostly oxides and carbonyls, with only two halides), ωB97M-V is off by a mean of 0.20 eV (9.8%), which passes the limit of 12% that was set beforehand, as do its trends. It had no case like this one, so this counts as unchecked.", "On 14 measured vertical detachment energies (two thirds of them of metal halides' closed-shell anions), ωB97M-V is off by a mean of 0.13 eV (2.7%), but that is too few to judge. It gave no value for 1 more. Its mean signed error is -2.0%, and its largest is 0.22 eV. Its differences between related molecules are 17% off, and 5 of the 5 that are clearly not zero have the right sign. The other methods' mean errors are PBE0-D3(BJ) 11.1% on 14, r²SCAN-D4 15.0% on 14, B2GP-PLYP-D3(BJ) 5.4% on 14, CCSD(T) 1.2% on 14.", "On 16 measured thresholds of dissociative ionisation (of halomethanes, three hydrides and three carbonyls), ωB97M-V is off by a mean of 0.25 eV (2.1%), which passes the limit of 3% that was set beforehand, as do its trends. It had no case like this one, so this counts as unchecked.", "Vertical affinities and the other thresholds have no check of their own."], "check_of_the_search": "120 of these molecules, of up to 25 atoms, were drawn at random and calculated again from other starts, with twice the search. Of 63 main-group ones, 59 kept their ionisation energies and adiabatic affinity within 0.05 eV (about 0.5% of an ionisation energy), and in 1 a value changed by over 0.2 eV or only one search found the ion. Of 57 with a transition metal, 54 kept their ionisation energies and adiabatic affinity within 0.05 eV (about 0.5% of an ionisation energy), and in none a value changed by over 0.2 eV or only one search found the ion.", "check_in_a_second_code": "Psi4 1.11 repeated ωB97M-V's single points for 56 small molecules drawn at random, from its own first guess and with no search for the electronic state. Of 99 adiabatic ionisation energies and affinities, 88 agree within 0.02 eV (about 0.2% of an ionisation energy, or 1% of an affinity), and 9 differ by over 0.1 eV. In 8 of those Psi4's total energies are the higher, as they would be if it stopped in a higher state. The median difference is 0.3 meV. ", "doubts": ["Some of these results are doubtful; see the notes after them."], "ionisation": {"vertical_ionisation_energy": {"eV": {"ωB97M-V": 6.69, "PBE0-D3(BJ)": 6.65, "r²SCAN-D4": 6.68, "B2GP-PLYP-D3(BJ)": 7.03}, "agreement": "They agree on its sign, and span 0.38 eV (6% of ωB97M-V's).", "of_which_eV": {"spin–orbit": -0.01}}, "adiabatic_ionisation_energy": {"eV": {"ωB97M-V": 6.06, "PBE0-D3(BJ)": 6.08, "r²SCAN-D4": 6.1, "B2GP-PLYP-D3(BJ)": 6.43}, "agreement": "They agree on its sign, and span 0.37 eV (6% of ωB97M-V's).", "of_which_eV": {"zero-point": 0.02, "spin–orbit": 0.0}}, "the_ion's_relaxation_from_the_neutral's_structure_in_ωB97M-V_eV": -0.66, "the_orbital_that_is_emptied_in_ωB97M-V": {"percent_on": {"Ru 4d": 50, "C 2p": 42}, "rms_radius_Å": 1.9, "without_that_electron_it_is_a": "doublet"}}, "attachment": {"adiabatic_electron_affinity": {"eV": {"ωB97M-V": -0.63, "PBE0-D3(BJ)": -0.53, "r²SCAN-D4": -0.42, "B2GP-PLYP-D3(BJ)": -0.74}, "agreement": "They agree on its sign, and span 0.32 eV (51% of ωB97M-V's).", "of_which_eV": {"zero-point": 0.16, "spin–orbit": 0.0}}, "anion's_vertical_detachment_energy": {"eV": {"ωB97M-V": 0.22, "PBE0-D3(BJ)": 0.29, "r²SCAN-D4": 0.33, "B2GP-PLYP-D3(BJ)": 0.09}, "agreement": "They agree on its sign, and span 0.24 eV (109% of ωB97M-V's).", "of_which_eV": {"spin–orbit": 0.0}}, "the_extra_electron's_orbital_in_the_relaxed_anion_in_ωB97M-V": {"percent_on": {"C 2p": 73, "Ru 4d": 13, "beyond the free atoms' filled and partly filled shells": 7}, "rms_radius_Å": 2.4, "without_that_electron_it_is_a": "singlet"}, "notes": ["At the neutral's structure, Ru(PhEt)(chd)⁻ isn't bound in these calculations, so no vertical affinity is given.", "In ωB97M-V the anion lies above the neutral and a free electron, so it's at best metastable."]}, "breaking": {"a_threshold_is": "The least energy that an electron has to bring, for two parts at rest in their lowest forms. An ion can appear later than that, since no barrier or rate of breaking is calculated, and attachment happens only at the molecule's resonances, which aren't calculated either. A negative threshold means that the step gives out energy. To break a bond into neutrals or an ion pair, an electron usually has to excite the molecule first, which can take several eV more than the energy given. Only the breaks that are listed were calculated, and another, such as one within a ligand or the loss of H2 or HX, may need less.", "breaks": [{"parts": [{"species": "Ru(chd)", "name": "(1,3-cyclohexadiene)ruthenium", "spins": {"Ru(chd)": "singlet", "Ru(chd)⁺": "doublet", "Ru(chd)⁻": "doublet"}, "in_ωB97M-V_eV": {"adiabatic ionisation energy": 6.06, "adiabatic electron affinity": 0.28}}, {"species": "PhEt", "name": "ethylbenzene", "spins": {"PhEt": "singlet", "PhEt⁺": "doublet"}, "in_ωB97M-V_eV": {"adiabatic ionisation energy": 8.57}, "notes": ["No form of PhEt⁻ was found that holds its electron and lies less than 1 eV above PhEt, in ωB97X-D3(BJ) and without zero-point energy."]}], "thresholds": [{"bond dissociation energy at 0 K": "Ru(PhEt)(chd) → Ru(chd) + PhEt", "eV": {"ωB97M-V": 3.16, "PBE0-D3(BJ)": 3.14, "r²SCAN-D4": 3.23, "B2GP-PLYP-D3(BJ)": 3.63}, "agreement": "They agree on its sign, and span 0.49 eV (16% of ωB97M-V's).", "of_which_eV": {"zero-point": -0.08, "spin–orbit": -0.01}}, {"dissociative ionisation": "e⁻ + Ru(PhEt)(chd) → Ru(chd)⁺ + PhEt + 2 e⁻", "eV": {"ωB97M-V": 9.22, "PBE0-D3(BJ)": 9.18, "r²SCAN-D4": 9.27, "B2GP-PLYP-D3(BJ)": 9.84}, "agreement": "They agree on its sign, and span 0.66 eV (7% of ωB97M-V's).", "of_which_eV": {"zero-point": -0.05, "spin–orbit": -0.01}, "dissociation_energy_of_Ru(PhEt)(chd)⁺_into_these_in_ωB97M-V_eV": 3.16}, {"dissociative ionisation": "e⁻ + Ru(PhEt)(chd) → Ru(chd) + PhEt⁺ + 2 e⁻", "eV": {"ωB97M-V": 11.73, "PBE0-D3(BJ)": 11.65, "r²SCAN-D4": 11.66, "B2GP-PLYP-D3(BJ)": 12.29}, "agreement": "They agree on its sign, and span 0.64 eV (5% of ωB97M-V's).", "of_which_eV": {"zero-point": -0.14, "spin–orbit": -0.01}, "dissociation_energy_of_Ru(PhEt)(chd)⁺_into_these_in_ωB97M-V_eV": 5.66}, {"dissociative attachment": "e⁻ + Ru(PhEt)(chd) → Ru(chd)⁻ + PhEt", "eV": {"ωB97M-V": 2.88, "PBE0-D3(BJ)": 2.74, "r²SCAN-D4": 2.72, "B2GP-PLYP-D3(BJ)": 3.25}, "agreement": "They agree on its sign, and span 0.53 eV (18% of ωB97M-V's).", "of_which_eV": {"zero-point": -0.12, "spin–orbit": -0.01}, "dissociation_energy_of_Ru(PhEt)(chd)⁻_into_these_in_ωB97M-V_eV": 2.25}, {"ion pair": "e⁻ + Ru(PhEt)(chd) → Ru(chd)⁻ + PhEt⁺ + e⁻", "eV": {"ωB97M-V": 11.45, "PBE0-D3(BJ)": 11.24, "r²SCAN-D4": 11.16, "B2GP-PLYP-D3(BJ)": 11.92}, "agreement": "They agree on its sign, and span 0.76 eV (7% of ωB97M-V's).", "of_which_eV": {"zero-point": -0.18, "spin–orbit": -0.01}}]}, {"parts": [{"species": "Ru(PhEt)", "name": "(ethylbenzene)ruthenium", "spins": {"Ru(PhEt)": "triplet", "Ru(PhEt)⁺": "doublet", "Ru(PhEt)⁻": "quartet"}, "in_ωB97M-V_eV": {"adiabatic ionisation energy": 5.96, "adiabatic electron affinity": 0.27}}, {"species": "chd", "name": "1,3-cyclohexadiene", "spins": {"chd": "singlet", "chd⁺": "doublet"}, "in_ωB97M-V_eV": {"adiabatic ionisation energy": 7.93}, "notes": ["No form of chd⁻ was found that holds its electron and lies less than 1 eV above chd, in ωB97X-D3(BJ) and without zero-point energy."]}], "thresholds": [{"bond dissociation energy at 0 K": "Ru(PhEt)(chd) → Ru(PhEt) + chd", "eV": {"ωB97M-V": 3.48, "PBE0-D3(BJ)": 3.59, "r²SCAN-D4": 3.75, "B2GP-PLYP-D3(BJ)": 4.11}, "agreement": "They agree on its sign, and span 0.63 eV (18% of ωB97M-V's).", "of_which_eV": {"zero-point": -0.08, "spin–orbit": 0.0}}, {"dissociative ionisation": "e⁻ + Ru(PhEt)(chd) → Ru(PhEt)⁺ + chd + 2 e⁻", "eV": {"ωB97M-V": 9.43, "PBE0-D3(BJ)": 9.65, "r²SCAN-D4": 9.85, "B2GP-PLYP-D3(BJ)": 10.27}, "agreement": "They agree on its sign, and span 0.84 eV (9% of ωB97M-V's).", "of_which_eV": {"zero-point": -0.03, "spin–orbit": -0.02}, "dissociation_energy_of_Ru(PhEt)(chd)⁺_into_these_in_ωB97M-V_eV": 3.37}, {"dissociative ionisation": "e⁻ + Ru(PhEt)(chd) → Ru(PhEt) + chd⁺ + 2 e⁻", "eV": {"ωB97M-V": 11.4, "PBE0-D3(BJ)": 11.39, "r²SCAN-D4": 11.47, "B2GP-PLYP-D3(BJ)": 12.11}, "agreement": "They agree on its sign, and span 0.72 eV (6% of ωB97M-V's).", "of_which_eV": {"zero-point": -0.11, "spin–orbit": 0.0}, "dissociation_energy_of_Ru(PhEt)(chd)⁺_into_these_in_ωB97M-V_eV": 5.34}, {"dissociative attachment": "e⁻ + Ru(PhEt)(chd) → Ru(PhEt)⁻ + chd", "eV": {"ωB97M-V": 3.2, "PBE0-D3(BJ)": 3.14, "r²SCAN-D4": 3.09, "B2GP-PLYP-D3(BJ)": 3.62}, "agreement": "They agree on its sign, and span 0.53 eV (17% of ωB97M-V's).", "of_which_eV": {"zero-point": -0.13, "spin–orbit": 0.0}, "dissociation_energy_of_Ru(PhEt)(chd)⁻_into_these_in_ωB97M-V_eV": 2.57}, {"ion pair": "e⁻ + Ru(PhEt)(chd) → Ru(PhEt)⁻ + chd⁺ + e⁻", "eV": {"ωB97M-V": 11.13, "PBE0-D3(BJ)": 10.94, "r²SCAN-D4": 10.8, "B2GP-PLYP-D3(BJ)": 11.62}, "agreement": "They agree on its sign, and span 0.82 eV (7% of ωB97M-V's).", "of_which_eV": {"zero-point": -0.16, "spin–orbit": 0.0}}]}], "notes": ["In ωB97M-V the lowest dissociative ionisation here is e⁻ + Ru(PhEt)(chd) → Ru(chd)⁺ + PhEt + 2 e⁻, at 9.22 eV. It's the lowest in the other methods too.", "In ωB97M-V the lowest dissociative attachment here is e⁻ + Ru(PhEt)(chd) → Ru(chd)⁻ + PhEt, at 2.88 eV. It's the lowest in the other methods too."]}, "structures": [{"species": "Ru(PhEt)(chd)", "spin": "singlet", "in_ωB97X-D3(BJ)": {"parts": [{"part": "Ru", "count": 1, "Hirshfeld_charge_e": 0.32}, {"part": "PhEt", "count": 1, "distances_Å": {"Ru–C": [2.189, 2.189, 2.198, 2.199, 2.207, 2.233]}, "Hirshfeld_charge_e": -0.02}, {"part": "chd", "count": 1, "distances_Å": {"Ru–C": [2.114, 2.117, 2.127, 2.136]}, "Hirshfeld_charge_e": -0.3}], "angles_degrees": {"PhEt–Ru–chd": [176]}, "zero_point_energy_eV": 7.799, "atoms_Å": "Ru 0.000 0.000 0.000; C -0.823 -3.143 3.355; C -0.011 -2.538 2.205; C -0.656 -1.290 1.654; C -1.597 -1.376 0.589; C -2.180 -0.183 0.066; C -1.855 1.087 0.602; C -0.882 1.176 1.635; C -0.319 -0.011 2.184; H -0.924 -2.427 4.186; H -0.340 -4.052 3.745; H -1.838 -3.412 3.022; H 1.007 -2.293 2.547; H 0.101 -3.269 1.389; H -1.848 -2.347 0.158; H -2.852 -0.248 -0.792; H -2.283 1.991 0.166; H -0.578 2.151 2.021; H 0.439 0.058 2.967; C 1.944 -1.761 -1.550; C 0.975 -1.231 -2.618; C 0.290 0.034 -2.116; C 1.064 1.070 -1.485; C 1.971 0.582 -0.497; C 1.922 -0.848 -0.332; H 2.973 -1.842 -1.948; H 1.655 -2.777 -1.235; H 1.502 -1.026 -3.569; H 0.204 -1.983 -2.850; H -0.543 0.381 -2.741; H 0.907 2.140 -1.647; H 2.553 1.256 0.139; H 2.460 -1.240 0.541"}}, {"species": "Ru(PhEt)(chd)⁺", "spin": "doublet", "⟨S²⟩_in_ωB97M-V": 0.76, "starts_relaxed": {"by the learned potential": 34, "by DFT": 3}, "in_ωB97X-D3(BJ)": {"parts": [{"part": "Ru", "count": 1, "Hirshfeld_charge_e": 0.41, "Hirshfeld_spin": 0.64}, {"part": "PhEt", "count": 1, "distances_Å": {"Ru–C": [2.226, 2.238, 2.242, 2.255, 2.269, 2.276]}, "Hirshfeld_charge_e": 0.41, "Hirshfeld_spin": 0.11}, {"part": "chd", "count": 1, "distances_Å": {"Ru–C": [2.149, 2.151, 2.16, 2.164]}, "Hirshfeld_charge_e": 0.19, "Hirshfeld_spin": 0.25}], "angles_degrees": {"PhEt–Ru–chd": [163]}, "zero_point_energy_eV": 7.821, "atoms_Å": "Ru 0.000 0.000 0.000; C 2.182 -3.969 -1.332; C 1.324 -3.132 -0.375; C 1.066 -1.755 -0.932; C -0.081 -1.484 -1.723; C -0.335 -0.181 -2.209; C 0.601 0.866 -1.974; C 1.791 0.590 -1.261; C 1.996 -0.694 -0.701; H 3.160 -3.494 -1.509; H 2.362 -4.969 -0.911; H 1.685 -4.094 -2.306; H 1.826 -3.035 0.600; H 0.360 -3.634 -0.193; H -0.815 -2.277 -1.890; H -1.258 0.029 -2.753; H 0.401 1.873 -2.344; H 2.505 1.392 -1.060; H 2.879 -0.885 -0.087; C -0.697 2.016 1.929; C 0.140 0.968 2.701; C 0.004 -0.429 2.117; C -1.210 -0.873 1.547; C -1.982 0.099 0.828; C -1.457 1.408 0.761; H -0.056 2.829 1.556; H -1.434 2.495 2.596; H 1.204 1.248 2.713; H -0.172 0.923 3.759; H 0.675 -1.191 2.526; H -1.479 -1.931 1.502; H -2.842 -0.214 0.231; H -1.949 2.114 0.085"}}, {"species": "Ru(PhEt)(chd)⁻", "spin": "doublet", "⟨S²⟩_in_ωB97M-V": 0.76, "starts_relaxed": {"by the learned potential": 30, "by DFT": 3}, "in_ωB97X-D3(BJ)": {"parts": [{"part": "Ru", "count": 1, "Hirshfeld_charge_e": 0.35, "Hirshfeld_spin": 0.14}, {"part": "PhEt", "count": 1, "distances_Å": {"Ru–C": [2.178, 2.178, 2.203, 2.239, 2.258, 2.612]}, "Hirshfeld_charge_e": -0.69, "Hirshfeld_spin": 0.8}, {"part": "chd", "count": 1, "distances_Å": {"Ru–C": [2.092, 2.099, 2.138, 2.144]}, "Hirshfeld_charge_e": -0.67, "Hirshfeld_spin": 0.06}], "angles_degrees": {"PhEt–Ru–chd": [176]}, "zero_point_energy_eV": 7.638, "atoms_Å": "Ru 0.000 0.000 0.000; C -2.393 0.640 2.972; C -1.365 -0.486 3.087; C -0.131 -0.293 2.235; C 0.446 -1.424 1.587; C 1.606 -1.303 0.759; C 2.117 0.014 0.509; C 1.535 1.118 1.185; C 0.668 0.931 2.347; H -2.675 0.780 1.919; H -3.300 0.418 3.563; H -1.984 1.597 3.334; H -1.060 -0.590 4.150; H -1.842 -1.439 2.802; H -0.062 -2.392 1.645; H 2.013 -2.175 0.241; H 2.911 0.162 -0.230; H 1.903 2.122 0.944; H 0.177 1.824 2.745; C -2.698 1.245 -0.913; C -2.916 -0.280 -0.900; C -1.578 -0.997 -1.041; C -0.576 -0.496 -1.957; C -0.350 0.915 -1.848; C -1.204 1.552 -0.860; H -3.157 1.691 -1.821; H -3.204 1.720 -0.055; H -3.625 -0.582 -1.700; H -3.379 -0.593 0.053; H -1.648 -2.093 -0.971; H 0.037 -1.132 -2.606; H 0.438 1.424 -2.417; H -0.965 2.600 -0.629"}}], "notes_on_the_results": {"doubts": ["The double hybrid lies 0.65 eV outside the other functionals' range for e⁻ + Ru(PhEt)(chd) → Ru(PhEt) + chd⁺ + 2 e⁻. Either side may be wrong, as where one determinant describes a species badly."]}, "run_times": ["ωB97X-D3(BJ) relaxations of a neutral species, with its vibrations, and its single points in four functionals and with spin–orbit coupling, and its ions at that structure, its Hartree–Fock orbitals and its dipole in small fields, in PySCF (33 atoms): 3,542 s on 16 vCPUs (AMD EPYC).", "search over the ions' shapes, conformers and spins, with the learned potential OrbMol-v2, 5 runs (14 to 33 atoms): 49 to 522 s each on 4 vCPUs (AMD EPYC).", "ωB97X-D3(BJ) relaxations of a cation, with its vibrations, and its single points in four functionals and with spin–orbit coupling, in PySCF (33 atoms): 7,868 s on 16 vCPUs (AMD EPYC).", "ωB97X-D3(BJ) relaxations of an anion, with its vibrations, and its single points in four functionals and with spin–orbit coupling, in PySCF (33 atoms): 9,432 s on 16 vCPUs (AMD EPYC).", "ωB97X-D3(BJ) relaxations of a neutral species, with its vibrations, and its single points in four functionals and with spin–orbit coupling, and its ions at that structure, its Hartree–Fock orbitals and its dipole in small fields, in PySCF, 3 runs (15 to 19 atoms): 505 to 2,633 s each on 8 vCPUs (AMD EPYC).", "ωB97X-D3(BJ) relaxations of a cation, with its vibrations, and its single points in four functionals and with spin–orbit coupling, in PySCF, 3 runs (15 to 19 atoms): 608 to 2,177 s each on 8 vCPUs (AMD EPYC).", "ωB97X-D3(BJ) relaxations of an anion, with its vibrations, and its single points in four functionals and with spin–orbit coupling, in PySCF, 2 runs (15 to 19 atoms): 1,069 to 3,130 s each on 8 vCPUs (AMD EPYC, Intel Xeon).", "ωB97X-D3(BJ) relaxations of an anion, in PySCF (18 atoms): 108 s on 8 vCPUs (AMD EPYC).", "ωB97X-D3(BJ) relaxations of a neutral species, with its vibrations, and its single points in four functionals and with spin–orbit coupling, and its ions at that structure, its Hartree–Fock orbitals and its dipole in small fields, in PySCF (14 atoms): 356 s on 4 vCPUs (AMD EPYC).", "ωB97X-D3(BJ) relaxations of a cation, with its vibrations, and its single points in four functionals and with spin–orbit coupling, in PySCF (14 atoms): 268 s on 4 vCPUs (AMD EPYC).", "ωB97X-D3(BJ) relaxations of an anion, in PySCF (14 atoms): 157 s on 4 vCPUs (AMD EPYC)."]}